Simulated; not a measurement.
{"formula": "Ca2GaAlO5", "space_group": "Ima2", "property": "elastic stiffness", "method": {"name": "r²SCAN, from the stresses under strains of about 1% with the atoms relaxed, at 0 K", "program": "dft", "known_error": "In our tests of r²SCAN on semiconductors and insulators without moments, the bulk modulus was typically 6% from the measured one (167 crystals), and the shear modulus 4%, mostly too high (57)."}, "notes": ["The constants are the independent ones, in Voigt's notation, with x along a and y in the plane of a and b.", "The first three moduli are a polycrystal's, as Hill's means of Reuss's and Voigt's bounds, and they give the sound speeds and the Debye temperature. The hydrostatic bulk modulus is a single crystal's, in the limit of zero pressure. The minimum conductivity is Cahill's estimate of what vibrations alone would carry in the same solid fully disordered, at high temperature, and isn't the crystal's.", "An elastically stable crystal can still have unstable vibrations.", "The remaining notes are on the crystal's structure and ground state.", "The gap in r²SCAN is typically 20 to 30% too narrow, by our tests."], "structure": {"cell": {"a": 14.725, "b": 5.388, "c": 5.236}, "sites": [["Ca", "8c", 0.1056, 0.0222, 0], ["Ga", "4b", 0.25, 0.5685, 0.0443], ["Al", "4a", 0, 0, 0.4926], ["O", "4b", 0.25, 0.6117, 0.4026], ["O", "8c", 0.0095, 0.7475, 0.2435], ["O", "8c", 0.1375, 0.0549, 0.4733]], "relaxed_in": "r²SCAN", "starting_structure": "a calculated one from the Open Quantum Materials Database"}, "values": {"bulk_modulus_GPa": 150, "shear_modulus_GPa": 77.5, "young_modulus_GPa": 198, "poisson_ratio": 0.28, "elastically_stable": true, "elastic_constants_GPa": {"C11": 241, "C12": 143, "C13": 108, "C22": 248, "C23": 52.5, "C33": 264, "C44": 68.1, "C55": 89.3, "C66": 99.4}, "density_g_per_cm3": 4.11, "hydrostatic_bulk_modulus_GPa": 149, "bulk_modulus_bounds_GPa": [149, 151], "shear_modulus_bounds_GPa": [73.6, 81.3], "universal_anisotropy_index": 0.54, "bulk_over_shear_modulus": 1.93, "young_moduli_along_x_y_z_GPa": [135, 163, 214], "linear_compressibilities_along_x_y_z_per_TPa": [1.35, 2.68, 2.71], "longitudinal_sound_speed_km_per_s": 7.85, "transverse_sound_speed_km_per_s": 4.34, "mean_sound_speed_km_per_s": 4.84, "debye_temperature_K": 638, "minimum_lattice_thermal_conductivity_W_per_m_K": 1.8}, "ground_state": {"method": "r²SCAN", "program": "dft", "energy_above_hull_meV_per_atom": 0, "magnetic_order": "none"}, "run_times": {"this_property": ["r²SCAN relaxation in a fixed cell for the elastic constants, 7 runs (18 atoms, 120 k-points): from 11 s (1 step) to 32 s (5 steps) on 16 vCPUs (AMD EPYC), summing to 2.9 min."]}}